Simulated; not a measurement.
{"formula": "Pt", "space_group": "Fm-3m", "property": "barrier to an atom's migration", "of": {"atom": "Pt", "mechanism": "vacancy", "path": "the easiest"}, "method": {"name": "r²SCAN in a supercell, on paths from nudged elastic bands in the learned potential PET-MAD", "program": "The DFT code, with UPET 0.3.1 and ASE 3.30 for the paths", "known_error": "For vacancies in eight pure metals in our tests, plain r²SCAN missed measured barriers by 0.12 eV on average."}, "notes": ["The barrier is the least energy, above the lowest form of one isolated vacancy, at which the hops that were found join into an endless path. The energy to make the vacancy, its binding to other defects, and zero-point motion are left out.", "The supercell has 64 atoms and repeats every 11.1 Å, with the crystal's lattice held. The vacancy is neutral, since the crystal is a metal.", "The potential's own values and the size corrections come from structures that the learned potential PET-MAD relaxed and DFT didn't. The potential was trained on r²SCAN.", "Each energy has its own size correction, for the strain between the defect and its periodic copies, which the potential finds in a cell of 256 atoms.", "Fixed settings of the search for hops, unless a run says otherwise: BFGS relaxes the defect's forms to 0.015 eV/Å or for 150 steps, whichever comes first. A band starts with 5 to 9 images between its ends, and has springs of 1 eV/Å² and the improved tangent. FIRE moves it to 0.3 eV/Å or for 25 steps, and then, with its top image climbing and looser limits for the others, to 0.04 eV/Å or for 80 steps. A band that passes a resting place is split there. A top image that hasn't settled is then moved on its own, by BFGS. A hop is given up if its ends relax to other places, if over 0.12 eV/Å is left on its top image, or if an atom jumps over 2.2 Å between images. In a larger cell BFGS relaxes each form and saddle to 0.01 eV/Å or for 110 steps, with a saddle kept from moving along its band. Any band still running 120 minutes into the search is stopped, and so is any relaxation at 180 minutes.", "Fixed settings of DFT's correction of a hop: it takes up to 10 quasi-Newton steps, which start from the potential's force constants and move no atom over 0.2 Å. They end once the next is predicted to change the energy by under 0.02 eV, or 0.06 after the last that is allowed, and that change is added. A saddle whose first forces reach 0.15 eV/Å (rms) is also tested by a step off it.", "The values leave out spin–orbit coupling."], "caution": "Some of these results are doubtful; see the notes after them.", "structure": {"cell": {"a": 3.94}, "sites": [["Pt", "4a", 0, 0, 0]], "relaxed_in": "r²SCAN", "starting_structure": "a measured one from the Crystallography Open Database"}, "values": {"barrier_eV": 1.22, "path_crosses_the_crystal": "in all three directions", "hops_calculated_in_DFT": [{"between": "two Pt sites", "length_Å": 2.79, "direction": "along ⟨110⟩", "saddle_above_the_lowest_form_eV": 1.22}], "neighbours_of_the_moving_atom": {"at_the_limiting_saddle": "8 Pt at 2.55 to 2.95 Å", "nearest_other_atom_there": "Pt at 3.62 Å", "nearest_Pt_there_had_they_not_moved": "2.41 to 3.12 Å", "nearest_Pt_when_it_is_on_its_lattice_site": "12 at 2.79 Å"}, "size_correction_in_the_barrier_eV": 0.07, "by_the_learned_potential_alone": {"barrier_eV": 1.07, "energies_along_the_limiting_hop_without_size_correction_eV": [0.0, 0.26, 0.79, 1.0, 0.8, 0.27, 0.0], "limiting_hop_bows_by_Å": 0.0}}, "ground_state": {"method": "r²SCAN", "program": "dft", "energy_above_hull_meV_per_atom": 0, "magnetic_order": "none"}, "notes_on_the_results": {"notes": ["For the vacancy, DFT's energy is that of a structure which the potential relaxed and DFT didn't, since DFT's forces on it were already small.", "On the potential's vacancy and saddle, r²SCAN found forces of 0.08 eV/Å (rms). Relaxing the saddle in r²SCAN moved atoms by up to 0.04 Å. That took 1 step for the saddle.", "In the supercell the potential has 1.00 eV for the saddle that limits its own easiest path, and on the same structures, with no atom moved, a second potential, PET-OMat, has 1.09 eV.", "The search follows a limited number of forms and hops, and can miss a lower path. Of 2 candidate hops, 1 was followed to a saddle.", "The remaining notes are on the crystal's structure and ground state.", "Learned potentials relaxed some other structures of this formula and put them higher, and DFT didn't calculate them, so one may still be lower."]}, "run_times": {"this_property": ["The learned potential PET-MAD, relaxations and nudged elastic bands for a vacancy's hops (63 atoms, at least 1 path, minima and saddles relaxed again with 255 atoms): 93 s on 16 vCPUs (AMD EPYC).", "The learned potential PET-MAD, finite-difference Hessian to precondition DFT's steps, 2 runs (63 atoms): 87 s each on 4 vCPUs (AMD EPYC).", "r²SCAN single point, 3 runs (63 atoms, 4×4×4 k-mesh): 68 s to 12 min each on 16 vCPUs (Intel Xeon), summing to 18 min.", "Together these used 5.3 vCPU-hours."]}}